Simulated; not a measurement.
{"formula": "V4CP2", "space_group": "P-62m", "property": "magnetic ground state among collinear orders", "method": {"name": "r²SCAN", "program": "dft", "known_error": "On metals of V to Ni other than oxides and halides in our tests, it told rightly whether a magnet has a net moment or is an antiferromagnet in 82 of 96, made strong magnets' net moments 14% too large on average, and gave moments to 13 of 22 that have no magnetic order. Its competing phases and elements may have used one too. Put on one zero, their energies agreed within 0.13 meV per atom in nine of ten, but about one magnetic run in fifty ended in another state."}, "notes": ["The moments are spins alone, and a site's is that within a sphere whose radius is about 0.4 of its atom's shortest bond.", "A label such as V2 counts that element's sites, in the structure's order.", "The polarisation is averaged over about 0.1 eV.", "Moments that are too large can reverse the polarisation's sign, as they do in iron.", "In our tests r²SCAN made most magnetic metals' net moments too large, a few by over half. A weak moment can be several times too large, and even a large one may not be real."], "caution": "Some of these results are doubtful; see the notes after them.", "structure": {"cell": {"a": 9.488, "c": 3.15}, "sites": [["V", "3f", 0.186, 0, 0], ["V", "3f", 0.4665, 0, 0], ["V", "6k", 0.2077, 0.7559, 0.5], ["C", "3g", 0.3304, 0, 0.5], ["P", "1b", 0, 0, 0.5], ["P", "2c", "1/3", "2/3", 0], ["P", "3f", 0.7175, 0, 0]], "relaxed_in": "r²SCAN", "starting_structure": "a calculated one from the Materials Project"}, "values": {"magnetic_order": "ferromagnetic", "kind_of_order_is_decided_in_this_method": false, "net_moment_μB_per_formula_unit": 0.23, "magnetisation_T": 0.033, "site_moments_μB": {"V2": 0.1, "V3": 0.05}, "spin_polarisation_at_fermi_level_percent": 8}, "ground_state": {"method": "r²SCAN", "program": "dft", "energy_above_hull_meV_per_atom": 0}, "notes_on_the_results": {"notes": ["The magnetic order is undecided, since the lowest states are too close to rank with confidence. The values are for one of them. DFT often gives a metal weak moments that the real one lacks, so this one's may not be real.", "This is the lowest state found from nine collinear starts. With the full k-points, and relaxed only where that promised a gain, the best other state, which has no moments, lies 0.6 meV per magnetic atom higher. The atoms that count as magnetic here are 1/4 of the V."]}}